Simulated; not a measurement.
{"formula": "Nb8V", "space_group": "I4/mmm", "property": "magnetic ground state among collinear orders", "method": {"name": "r²SCAN", "program": "dft", "known_error": "On metals of V to Ni other than oxides and halides in our tests, it told rightly whether a magnet has a net moment or is an antiferromagnet in 82 of 96, made strong magnets' net moments 14% too large on average, and gave moments to 13 of 22 that have no magnetic order. Its competing phases and elements may have used one too. Put on one zero, their energies agreed within 0.13 meV per atom in nine of ten, but about one magnetic run in fifty ended in another state."}, "notes": ["The moments are spins alone, and a site's is that within a sphere whose radius is about 0.4 of its atom's shortest bond.", "A label such as Nb1 counts that element's sites, in the structure's order.", "r²SCAN can give a metal moments that are too large, or that the real one lacks, and can choose the wrong order."], "caution": "Some of these results are doubtful; see the notes after them.", "values": {"magnetic_order": "antiferromagnetic", "kind_of_order_is_decided_in_this_method": true, "net_moment_μB_per_formula_unit": 0.0, "site_moments_μB": {"Nb1": [0.05, -0.05, 0.0], "Nb2": [0.13, -0.13, 0.09, -0.09, 0.0], "V": [1.51, -1.51]}, "list_of_orders": [{"order": "the ground state's order (spins opposed in half of the V–V pairs at 3.27 Å and 3/4 at 7.15 Å)", "energy_meV_per_magnetic_atom": -66}, {"order": "spins opposed in half of the V–V pairs at 3.27 Å and 1/4 at 7.15 Å", "energy_meV_per_magnetic_atom": -57}, {"order": "spins opposed in all of the V–V pairs at 3.27 Å and half at 7.15 Å", "energy_meV_per_magnetic_atom": -51}, {"order": "spins opposed in none of the V–V pairs at 3.27 Å and all at 7.15 Å", "energy_meV_per_magnetic_atom": -23}, {"order": "parallel spins", "energy_meV_per_magnetic_atom": 0}]}, "structure": {"cell": {"a": 9.827, "c": 3.287}, "sites": [["Nb", "8h", 0.3365, 0.3365, 0], ["Nb", "8i", 0.33, 0, 0], ["V", "2a", 0, 0, 0]], "relaxed_in": "r²SCAN", "starting_structure": "a calculated one from the Alexandria database"}, "ground_state": {"method": "r²SCAN", "program": "dft", "energy_above_hull_meV_per_atom": 24}, "notes_on_the_results": {"notes": ["By their coarse meshes of k-points, the list's energies can be several meV off.", "Spins are opposed in half of the V–V pairs at 3.29 Å.", "This is the lowest state found from seven collinear starts. The list's distances and energies, per V, are from rougher runs with fewer k-points, on the structure relaxed from parallel spins. With the two compared states relaxed and with the full k-points, this state lies 40 meV per V below parallel spins. The list leaves out further states, from −5.7 up.", "By our own fit to the orders' energies, the V–V pairs at 3.27 Å favour opposed spins, yet this order has half of them parallel. So a non-collinear order, which this search leaves out, is likely to be lower."]}}